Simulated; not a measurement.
{"formula": "RhPdCu3", "space_group": "Cm", "property": "Bader charges", "method": {"name": "r²SCAN, with Bader's analysis of the density", "program": "our DFT code", "known_error": "In our tests on over 100 crystals, our DFT code's and VASP's mean charges of an element differed by 0.01 e in the median, and by about 0.3 e at most, in perchlorates, where our DFT code's match a calculation with all the electrons."}, "notes": ["Sites are numbered by element in the order of the structure's list, and are given only where an element's atoms differ by 0.05 e or more.", "A Bader charge is not an oxidation state: in a salt it's usually smaller, and in an alloy it also counts how the atoms share the space.", "Our own script averages the atoms' charges, and gives any maximum of the density on a bond between two like atoms of a non-metal or metalloid to those atoms.", "Electrons between the atoms, as in an electride, count as an atom's unless the density has a maximum there."], "values": {"mean_charges_e": {"Rh": -0.19, "Pd": -0.25, "Cu": 0.15}, "charges_of_unlike_sites_e": {"Rh1": -0.24, "Rh2": -0.13}, "mean_basin_volumes_Å3": {"Rh": 14.8, "Pd": 15.1, "Cu": 11.3}}, "structure": {"cell": {"a": 13.705, "b": 2.689, "c": 7.167, "beta": 105.29}, "sites": [["Rh", "2a", 0, 0, 0], ["Rh", "2a", 0.4006, 0, 0.7041], ["Pd", "2a", 0.1962, 0, 0.6047], ["Pd", "2a", 0.7981, 0, 0.3782], ["Cu", "2a", 0.1936, 0, 0.085], ["Cu", "2a", 0.4021, 0, 0.1945], ["Cu", "2a", 0.5979, 0, 0.3006], ["Cu", "2a", 0.5974, 0, 0.7972], ["Cu", "2a", 0.7983, 0, 0.9118], ["Cu", "2a", 0.9981, 0, 0.4932]], "relaxed_in": "r²SCAN", "starting_structure": "a calculated one from the Alexandria database"}, "ground_state": {"method": "r²SCAN", "program": "our DFT code", "energy_above_hull_meV_per_atom": 69, "magnetic_order": "none"}, "run_times": {"this_property": ["Our DFT code, r²SCAN single point with Bader charges (10 atoms, 756 k-points): 40 s on 16 vCPUs (AMD EPYC)."]}}